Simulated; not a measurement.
{"step": "Zr(N(CH3)2)2* → Zr(CH3NCH2)(N(CH3)2)* + H*", "face": "D0₂₃-ZrAl₃(110)", "about": "Part of a network of reactions for the thermal atomic layer deposition of ZrAl3 on itself. The slab was cut from the crystal at rev-vdW-DF2's lattice (a = 4.007, c = 17.296 Å), and is 8.6 Å thick, with its lowest 57% of atoms held and Al outermost. In rev-vdW-DF2 it had the lowest surface energy of 26 endings of 5 low-index faces that aren't polar, each in its smallest cell, at chemical potentials midway between those of the film's equilibria with its two neighbouring solids. In rev-vdW-DF2's tests of this slab with Cl, CO and an adatom, a finer k-mesh than the energies' moved an energy of adsorption by up to 0.03 eV (1.9%), a wider cell (where the site was the same) by 0.01 eV (0.7%), and more held layers by 0.05 eV (3.6%), where the percentages are of those energies' mean size. The film is taken to be this form of the crystal, though it may grow in another, or be amorphous.", "method": "Plane-wave PAW DFT in our DFT code. rev-vdW-DF2 made the structures and vibrations, from starts that learned potentials proposed, and r²SCAN+rVV10, optB88-vdW and RPBE are single points on those structures. optB88-vdW is close kin to rev-vdW-DF2, so their agreement shows little, and RPBE has no dispersion, so it binds large fragments too weakly. A star marks what is adsorbed. Each fragment is alone in its cell on a clean face, where a film that grows is crowded and rough. Energies are electronic, with no zero-point energy unless they say so. The slab is Al66Zr18, with its lowest 48 atoms held, in a cell of 1.47 nm² by 25 Å, with a dipole correction. Its k-mesh is 2×2 shifted for structures and 3×3 shifted for energies, which are extrapolated from a Gaussian smearing of 0.2 eV. Each energy had a search for lower electronic states. rev-vdW-DF2's also tested for a magnet, and the other methods have spin only where it found one. Wavenumbers are with the slab held still, so by the reduced mass the stretch of a bond to one of its atoms is too low, by up to about half where that atom is much the lighter. Reactants and products are each at their lowest found, and apart, from runs that aren't among those timed here. Atoms count as bonded within 1.22 times the sum of their covalent radii plus 0.1 Å, and hollows of different stacking aren't told apart.", "search": "The learned potential PET-MAD began 18 scans and 40 guesses with the bonds half made, and refined the lowest, which it also tried at 24 other places. Another learned potential climbed from 32 copies of the lowest tops. DFT tried 3 of the lowest paths, and a lower one may exist. Moves between sites and conformers are taken to be faster than the step. One calculator jumped between all these structures, which is the likely cause of any warning on its trajectory's energy.", "known_errors": ["Against 15 barriers of small molecules on Ru, Rh, Ir and NiAl, derived from measurements (three are those of functionals that match molecular beams, one of them RPBE), the mean absolute error was 0.41 eV (46% of the mean size) in rev-vdW-DF2, 0.50 (55%) in r²SCAN+rVV10, 0.35 (39%) in optB88-vdW and 0.16 (18%) in RPBE. On average rev-vdW-DF2 put the 7 from the gas 0.56 eV (77%) too low, the 5 splittings on the surface 0.29 eV (31%) too low and the 3 recombinations 0.28 eV (22%) too high. In rev-vdW-DF2, 29 differences between them of over 0.2 eV (0.87 on average) were 58% off, and 86% had the right sign. So rev-vdW-DF2 missed our pass mark (0.2 eV and 25%, with differences under 50% off and 85% right in sign). RPBE met it. Trends between faces are barely tested. No measured case had a halogen, a precursor or a large ligand, or was on Mo or a silicide.", "In all 26 whole reactions that were checked against tabulated enthalpies (of metal halides, carbonyls and RuO₄), all four methods put the way from the gaseous precursor to the film too far uphill, by a mean 1.6 to 1.9 eV a molecule (47% to 57% of the mean size). Their spread doesn't show this error, and how it's shared among the steps is unknown.", "A random 162 steps were searched again on PET-MAD alone, about three times as hard and from another seed. In rev-vdW-DF2 its top was over 0.1 eV lower (about 14% of a typical barrier) in 24, and that much higher in 11. Only 10 of the lower ones were converged saddles that lead to the products, and those were at most 0.5 eV lower.", "As a test of the program alone, VASP made r²SCAN+rVV10 single points on the same structures for 1099 steps of smaller fragments without spin. Its barriers differed from our DFT code's by a mean 0.004 eV (0.6% of their mean size), and by at most 0.03."], "outcome": "The top is a saddle that was converged on DFT's forces, with a negative curvature along its mode. DFT relaxations from its two sides gave the structures before and after it. Those could stop at 0.05 eV/Å, so either may be a shelf and no true minimum.", "top_above_the_reactants_eV": {"rev-vdW-DF2": 0.55, "r²SCAN+rVV10": 0.59, "optB88-vdW": 0.6, "RPBE": 0.62, "range": "0.07 eV, 12% of their mean size (0.05 eV without RPBE)"}, "reaction_energy_eV": {"rev-vdW-DF2": 0.0, "r²SCAN+rVV10": 0.0, "optB88-vdW": 0.04, "RPBE": 0.16, "range": "0.16 eV, of values near zero (0.04 eV without RPBE)", "signs": "too near zero to tell"}, "rates": {"about": "By transition-state theory, at kT/h over the highest in free energy of the top and the two sides, with no tunnelling, diffusion or count of equivalent paths. Where two fragments meet, a constant is per site, and is to be multiplied by both coverages. The adsorbate's atoms vibrate harmonically on a rigid slab, with imaginary modes and those under 50 cm⁻¹ raised to that, which understates the entropy of what is loosely bound.", "°C": [200, 300, 400], "forward": {"rev-vdW-DF2_zero_point_change_to_the_top_eV": -0.15, "rev-vdW-DF2_prefactor_over_the_top_at_300_°C_per_s": "4.3e+12", "log10_rate_constant_per_s": {"rev-vdW-DF2": [8.4, 9.2, 9.7], "r²SCAN+rVV10": [7.9, 8.8, 9.4], "optB88-vdW": [7.8, 8.7, 9.3], "RPBE": [7.6, 8.5, 9.1], "range": [0.8, 0.7, 0.6], "range_without_RPBE": [0.6, 0.5, 0.4]}}, "backward": {"rev-vdW-DF2_zero_point_change_to_the_top_eV": 0.0, "rev-vdW-DF2_prefactor_over_the_top_at_300_°C_per_s": "4.7e+13", "log10_rate_constant_per_s": {"rev-vdW-DF2": [7.8, 8.9, 9.6], "r²SCAN+rVV10": [7.3, 8.5, 9.3], "optB88-vdW": [7.7, 8.8, 9.5], "RPBE": [8.7, 9.6, 10.3], "range": [1.4, 1.1, 1.0], "range_without_RPBE": [0.5, 0.4, 0.3]}}}, "in_rev-vdW-DF2": {"apart": {"Zr(N(CH3)2)2*": "Zr to 5 Al; N to 1 Al (×2)", "Zr(CH3NCH2)(N(CH3)2)*": "Zr to 5 Al and 1 Zr; C to 1 Al; N to 1 Al (×2)", "H*": "H to 2 Al"}, "along_the_path": {"before": {"eV_against_the_top_on_the_structures_mesh": -0.55, "parting_C2–H4_Å": 1.13, "bonded": "Zr to 5 Al; N to 1 Al (×2)"}, "top": {"eV_against_the_top_on_the_structures_mesh": 0.0, "parting_C2–H4_Å": 1.63, "bonded": "Zr to 5 Al; N to 1 Al (×2)"}, "after": {"eV_against_the_top_on_the_structures_mesh": -0.47, "parting_C2–H4_Å": 2.69, "bonded": "Zr to 5 Al; H to 1 Al; N to 1 Al (×2)"}}, "at_the_top": {"bonds_to_the_slab_Å": {"Zr1–Al(s)": [2.74, 2.8, 2.85, 3.05, 3.06], "N6–Al(s)": [1.99], "N15–Al(s)": [2.04]}, "own_bonds_Å": {"Zr1–C2": 2.38, "Zr1–H4": 1.9, "Zr1–N6": 2.28, "C2–N6": 1.42, "N6–C7": 1.47, "Zr1–C11": 2.88, "Zr1–N15": 2.22, "C11–N15": 1.47, "N15–C16": 1.47}, "bader_charge_e": -0.75, "bader_charges_e": {"Zr1": 1.3, "C2": 0.14, "N6": -1.39, "C7": 0.32, "C11": 0.27, "N15": -1.36, "C16": 0.32}, "work_function_eV": {"clean": 4.21, "with_it": 3.35}, "largest_move_of_a_slab_atom_Å": 0.35, "wavenumbers_cm-1": "950i 51 77 84 97 100 122 162 177 196 207 214 220 227 259 267 338 353 385 469 473 544 839 882 904 1033 1041 1061 1070 1099 1112 1120 1182 1196 1204 1384 1384 1393 1410 1411 1422 1428 1445 1447 1457 1630 2815 2856 2878 2885 2915 2928 2933 2933 2987 2991 2993", "structure_Å": "Zr1 0.00 0.00 1.28; C2 1.93 0.91 2.34; H3 1.78 0.95 3.44; H4 0.70 1.73 1.65; H5 2.57 1.72 1.97; N6 2.18 -0.39 1.83; C7 2.52 -1.43 2.80; H8 3.53 -1.27 3.21; H9 1.81 -1.44 3.65; H10 2.48 -2.42 2.31; C11 -2.23 -1.06 2.76; H12 -3.27 -1.45 2.67; H13 -1.60 -1.84 2.28; H14 -1.97 -1.01 3.84; N15 -2.05 0.24 2.11; C16 -2.61 1.33 2.92; H17 -2.11 1.39 3.91; H18 -3.69 1.18 3.10; H19 -2.47 2.29 2.41; Al(s) 0.09 -0.01 -1.46; Al(s) -2.59 0.41 0.15; Al(s) -0.40 2.49 0.08; Al(s) 0.64 -2.56 -0.26; Al(s) 2.66 -0.57 -0.09"}}, "run_times": ["a search for a fragment's poses with the learned potential PET-MAD (103 atoms): 1,069 s on 16 vCPUs (AMD EPYC).", "a search for a step's saddles with the learned potential PET-MAD (103 atoms): 1,856 s on 16 vCPUs (AMD EPYC).", "rev-vdW-DF2 search for a saddle and its ends in our DFT code, with the learned potential PET-MAD choosing the steps (103 atoms): 1,130 s on 16 vCPUs (AMD EPYC).", "rev-vdW-DF2 relaxation of a slab in our DFT code (84 atoms): 34 s on 16 vCPUs (Intel Xeon).", "rev-vdW-DF2 single point on a slab in our DFT code, with a search for lower electronic states, 3 runs (84 to 103 atoms): 63 to 272 s each on 16 vCPUs (AMD EPYC, Intel Xeon).", "r²SCAN+rVV10 single point on a slab in our DFT code, with a search for lower electronic states, 2 runs (84 to 103 atoms): 99 to 230 s each on 16 vCPUs (AMD EPYC, Intel Xeon).", "optB88-vdW single point on a slab in our DFT code, with a search for lower electronic states, 2 runs (84 to 103 atoms): 56 to 199 s each on 16 vCPUs (AMD EPYC, Intel Xeon).", "RPBE single point on a slab in our DFT code, with a search for lower electronic states, 2 runs (84 to 103 atoms): 31 to 89 s each on 16 vCPUs (AMD EPYC, Intel Xeon).", "searches for saddles and their ends with a learned potential, and not DFT (103 atoms): 7 s on one shared H100.", "rev-vdW-DF2 force constants of an adsorbate by finite differences in our DFT code, 4 runs (103 atoms): 296 to 1,361 s each on 16 vCPUs (AMD EPYC, Intel Xeon)."]}